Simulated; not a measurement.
{"material": "amorphous Al₀.₇Si₀.₃O₁.₂N₀.₃ on 4H-SiC", "family": "amorphous insulators on GaN and silicon carbide", "design": {"channel": "4H-SiC", "host": "Al", "guest": "Si", "share": 0.3, "nitrogen": 0.2}, "what": "one periodic stack of amorphous Al₀.₇Si₀.₃O₁.₂N₀.₃ and 4H-SiC(0001), with two interfaces", "formula": "Al32C120H24N16O64Si134", "method": "Quenched from the melt with the learned potential PET-MAD, and partly relaxed in r²SCAN with the channel's inner planes held. The barriers use this stack's line-up, HSE06 edges for the channel, and dielectric-dependent PBE0 edges for the vibrating glass. The channel is two mirrored halves, whose backs are capped with hydrogen and face each other across a gap.", "check_against_measurements": {"summary": "Barriers for holes were compared with 18 photoemission values from three groups, mostly of simple oxides on GaN. A change of insulator within one group's values was 0.63 eV off, against 1.03 eV for predicting no change, but among the metal oxides alone it was hardly better than predicting no change. Barriers for electrons failed the same check (1.6 eV off, no better than no change), and oxynitrides, the interface's own dipole and the other properties are unchecked.", "properties": {"barrier for holes": {"bar": "missed, with an error in a change of 0.63 eV, where 0.5 was allowed and predicting no change gives 1.03", "least_change_taken_as_resolved": "0.65 eV"}}, "failed": {"barrier for electrons": "an error in a change of 1.63 eV, against a bar of 0.50 and 1.60 for predicting no change"}}, "known_limit": "Against 12 measured cases on GaN and SiC, ten of this method's conduction edges were within about 0.8 eV, as often high as low. MgO's was about 3 eV too low, and that of an oxide of Al and Ti 1.5 eV too high. So a change in the barrier for electrons between insulators was no better than predicting none.", "caveats": ["By our own rule, a cell is partly crystallised if its cations' strongest Bragg peak is over half a perfect crystal's. Glassy ones have 0.15 to 0.4 of it, and some lie between.", "The hybrid's gaps of these glasses can miss those of real films by about 2 eV either way. Silica's is 9.9 eV against a measured 8.9 (Afanas'ev and Stesmans, 2000), and MgO's barriers on GaN are 2.3 eV for holes and 0.1 for electrons, against a measured 1.2 and 2.8 (Supardan and colleagues, 2019)."], "against_photoemission": "This very pair wasn't compared. In the check's Al₂O₃ on 4H-SiC, the insulator's conduction edge over the channel's valence edge is 0.82 eV below one group's measured value, and the barrier for holes is 0.71 eV above one group's measured value. Nitrogen moves the valence edge, and this design may miss by another amount.", "quench_ps": 13.8, "partly_crystallised": false, "strongest_bragg_peak_of_the_cations": 0.297, "barriers_ev": {"electrons": 0.86, "holes": 2.472}, "r2scan_gap_at_one_k_point_ev": 2.818, "largest_force_left_ev_angstrom": 0.135, "structure_from_learned_potential": {"lattice_angstrom": [[9.228, 5.328, 0.0], [-9.228, 5.328, 0.0], [0.0, 0.0, 44.719]], "sites_fractional": [["Si", 0.0028, 0.5068, 0.6127], ["Si", 0.1631, 0.8357, 0.6138], ["Si", 0.0001, 0.0077, 0.6118], ["Si", 0.1685, 0.3379, 0.6107], ["Si", 0.3331, 0.675, 0.6115], ["Si", 0.3349, 0.1714, 0.6127], ["Si", 0.5019, 0.5073, 0.6102], ["Si", 0.668, 0.845, 0.6142], ["Si", 0.4987, 0.005, 0.6137], ["Si", 0.6677, 0.3479, 0.614], ["Si", 0.8346, 0.6769, 0.6129], ["Si", 0.8342, 0.1742, 0.616], ["C", 0.1669, 0.6736, 0.5983], ["C", 0.3313, 0.0026, 0.5995], ["C", 0.1675, 0.1708, 0.5982], ["C", 0.3338, 0.5059, 0.5978], ["C", 0.5008, 0.8403, 0.5989], ["C", 0.4988, 0.3383, 0.5981], ["C", 0.6682, 0.6746, 0.5986], ["C", 0.8353, 0.0089, 0.5991], ["C", 0.6674, 0.1751, 0.6011], ["C", 0.8366, 0.5097, 0.599], ["C", 0.0004, 0.8406, 0.5991], ["C", 0.0008, 0.3375, 0.5994], ["Si", 0.1666, 0.6682, 0.5564], ["Si", 0.3329, 1.0, 0.5569], ["Si", 0.1665, 0.167, 0.5561], ["Si", 0.3333, 0.5009, 0.5558], ["Si", 0.5006, 0.8349, 0.5567], ["Si", 0.4999, 0.3337, 0.5563], ["Si", 0.6672, 0.6683, 0.5564], ["Si", 0.8335, 0.0019, 0.5569], ["Si", 0.667, 0.1681, 0.5577], ["Si", 0.8338, 0.5017, 0.5568], ["Si", 0.9999, 0.8342, 0.5565], ["Si", 0.9994, 0.3334, 0.5568], ["C", 0.1667, 0.5, 0.5425], ["C", 0.3333, 0.8333, 0.5425], ["C", 0.1667, 1.0, 0.5425], ["C", 0.3333, 0.3333, 0.5425], ["C", 0.5, 0.6667, 0.5425], ["C", 0.5, 0.1667, 0.5425], ["C", 0.6667, 0.5, 0.5425], ["C", 0.8333, 0.8333, 0.5425], ["C", 0.6667, 1.0, 0.5425], ["C", 0.8333, 0.3333, 0.5425], ["C", 0.0, 0.6667, 0.5425], ["C", 0.0, 0.1667, 0.5425], ["Si", 0.1667, 0.5, 0.5002], ["Si", 0.3333, 0.8333, 0.5002], ["Si", 0.1667, 1.0, 0.5002], ["Si", 0.3333, 0.3333, 0.5002], ["Si", 0.5, 0.6667, 0.5002], ["Si", 0.5, 0.1667, 0.5002], ["Si", 0.6667, 0.5, 0.5002], ["Si", 0.8333, 0.8333, 0.5002], ["Si", 0.6667, 1.0, 0.5002], ["Si", 0.8333, 0.3333, 0.5002], ["Si", 0.0, 0.6667, 0.5002], ["Si", 0.0, 0.1667, 0.5002], ["C", 0.1667, 0.6667, 0.4861], ["C", 0.3333, 0.0, 0.4861], ["C", 0.1667, 0.1667, 0.4861], ["C", 0.3333, 0.5, 0.4861], ["C", 0.5, 0.8333, 0.4861], ["C", 0.5, 0.3333, 0.4861], ["C", 0.6667, 0.6667, 0.4861], ["C", 0.8333, 0.0, 0.4861], ["C", 0.6667, 0.1667, 0.4861], ["C", 0.8333, 0.5, 0.4861], ["C", 0.0, 0.8333, 0.4861], ["C", 0.0, 0.3333, 0.4861], ["Si", 0.1667, 0.6667, 0.4439], ["Si", 0.3333, 0.0, 0.4439], ["Si", 0.1667, 0.1667, 0.4439], ["Si", 0.3333, 0.5, 0.4439], ["Si", 0.5, 0.8333, 0.4439], ["Si", 0.5, 0.3333, 0.4439], ["Si", 0.6667, 0.6667, 0.4439], ["Si", 0.8333, 0.0, 0.4439], ["Si", 0.6667, 0.1667, 0.4439], ["Si", 0.8333, 0.5, 0.4439], ["Si", 0.0, 0.8333, 0.4439], ["Si", 0.0, 0.3333, 0.4439], ["C", 1.0, 0.5, 0.4299], ["C", 0.1667, 0.8333, 0.4299], ["C", 0.0, 0.0, 0.4299], ["C", 0.1667, 0.3333, 0.4299], ["C", 0.3333, 0.6667, 0.4299], ["C", 0.3333, 0.1667, 0.4299], ["C", 0.5, 0.5, 0.4299], ["C", 0.6667, 0.8333, 0.4299], ["C", 0.5, 1.0, 0.4299], ["C", 0.6667, 0.3333, 0.4299], ["C", 0.8333, 0.6667, 0.4299], ["C", 0.8333, 0.1667, 0.4299], ["Si", 1.0, 0.5, 0.3876], ["Si", 0.1667, 0.8333, 0.3876], ["Si", 0.0, 0.0, 0.3876], ["Si", 0.1667, 0.3333, 0.3876], ["Si", 0.3333, 0.6667, 0.3876], ["Si", 0.3333, 0.1667, 0.3876], ["Si", 0.5, 0.5, 0.3876], ["Si", 0.6667, 0.8333, 0.3876], ["Si", 0.5, 1.0, 0.3876], ["Si", 0.6667, 0.3333, 0.3876], ["Si", 0.8333, 0.6667, 0.3876], ["Si", 0.8333, 0.1667, 0.3876], ["C", 0.1667, 0.6667, 0.3735], ["C", 0.3333, 0.0, 0.3735], ["C", 0.1667, 0.1667, 0.3735], ["C", 0.3333, 0.5, 0.3735], ["C", 0.5, 0.8333, 0.3735], ["C", 0.5, 0.3333, 0.3735], ["C", 0.6667, 0.6667, 0.3735], ["C", 0.8333, 0.0, 0.3735], ["C", 0.6667, 0.1667, 0.3735], ["C", 0.8333, 0.5, 0.3735], ["C", 0.0, 0.8333, 0.3735], ["C", 0.0, 0.3333, 0.3735], ["H", 0.1667, 0.6667, 0.3496], ["H", 0.3333, 0.0, 0.3496], ["H", 0.1667, 0.1667, 0.3496], ["H", 0.3333, 0.5, 0.3496], ["H", 0.5, 0.8333, 0.3496], ["H", 0.5, 0.3333, 0.3496], ["H", 0.6667, 0.6667, 0.3496], ["H", 0.8333, 0.0, 0.3496], ["H", 0.6667, 0.1667, 0.3496], ["H", 0.8333, 0.5, 0.3496], ["H", 0.0, 0.8333, 0.3496], ["H", 0.0, 0.3333, 0.3496], ["Si", 0.002, 0.4963, 0.0011], ["Si", 0.1672, 0.833, 0.0001], ["Si", 0.9985, 0.9983, 0.9982], ["Si", 0.1642, 0.3288, 0.0015], ["Si", 0.3301, 0.6621, 0.0006], ["Si", 0.3324, 0.1621, 0.0004], ["Si", 0.4998, 0.4979, 0.9997], ["Si", 0.6616, 0.8262, 0.9988], ["Si", 0.4961, 0.9976, 0.0005], ["Si", 0.6666, 0.3296, 0.9989], ["Si", 0.8344, 0.6576, 0.9973], ["Si", 0.8291, 0.1629, 0.0004], ["C", 0.1661, 0.6657, 0.0142], ["C", 0.3315, 0.9978, 0.0156], ["C", 0.1657, 0.1637, 0.0136], ["C", 0.3319, 0.4961, 0.0146], ["C", 0.4977, 0.8301, 0.0135], ["C", 0.4991, 0.3311, 0.013], ["C", 0.6683, 0.6632, 0.013], ["C", 0.8297, 0.9943, 0.0128], ["C", 0.6629, 0.1631, 0.0142], ["C", 0.8342, 0.495, 0.0139], ["C", 0.9977, 0.8302, 0.0121], ["C", 0.9989, 0.3292, 0.0149], ["Si", 0.1668, 0.667, 0.0564], ["Si", 0.333, 0.9997, 0.0569], ["Si", 0.1665, 0.1661, 0.0563], ["Si", 0.3332, 0.4993, 0.0566], ["Si", 0.4997, 0.8329, 0.0561], ["Si", 0.5, 0.3332, 0.0559], ["Si", 0.6676, 0.6663, 0.0556], ["Si", 0.8324, 0.9983, 0.0556], ["Si", 0.6659, 0.1663, 0.0562], ["Si", 0.8334, 0.4992, 0.056], ["Si", 0.9991, 0.8326, 0.0553], ["Si", 0.9997, 0.3327, 0.0568], ["C", 0.1667, 0.5, 0.0703], ["C", 0.3333, 0.8333, 0.0703], ["C", 0.1667, 1.0, 0.0703], ["C", 0.3333, 0.3333, 0.0703], ["C", 0.5, 0.6667, 0.0703], ["C", 0.5, 0.1667, 0.0703], ["C", 0.6667, 0.5, 0.0703], ["C", 0.8333, 0.8333, 0.0703], ["C", 0.6667, 1.0, 0.0703], ["C", 0.8333, 0.3333, 0.0703], ["C", 0.0, 0.6667, 0.0703], ["C", 0.0, 0.1667, 0.0703], ["Si", 0.1667, 0.5, 0.1126], ["Si", 0.3333, 0.8333, 0.1126], ["Si", 0.1667, 1.0, 0.1126], ["Si", 0.3333, 0.3333, 0.1126], ["Si", 0.5, 0.6667, 0.1126], ["Si", 0.5, 0.1667, 0.1126], ["Si", 0.6667, 0.5, 0.1126], ["Si", 0.8333, 0.8333, 0.1126], ["Si", 0.6667, 1.0, 0.1126], ["Si", 0.8333, 0.3333, 0.1126], ["Si", 0.0, 0.6667, 0.1126], ["Si", 0.0, 0.1667, 0.1126], ["C", 0.1667, 0.6667, 0.1267], ["C", 0.3333, 0.0, 0.1267], ["C", 0.1667, 0.1667, 0.1267], ["C", 0.3333, 0.5, 0.1267], ["C", 0.5, 0.8333, 0.1267], ["C", 0.5, 0.3333, 0.1267], ["C", 0.6667, 0.6667, 0.1267], ["C", 0.8333, 0.0, 0.1267], ["C", 0.6667, 0.1667, 0.1267], ["C", 0.8333, 0.5, 0.1267], ["C", 0.0, 0.8333, 0.1267], ["C", 0.0, 0.3333, 0.1267], ["Si", 0.1667, 0.6667, 0.1689], ["Si", 0.3333, 0.0, 0.1689], ["Si", 0.1667, 0.1667, 0.1689], ["Si", 0.3333, 0.5, 0.1689], ["Si", 0.5, 0.8333, 0.1689], ["Si", 0.5, 0.3333, 0.1689], ["Si", 0.6667, 0.6667, 0.1689], ["Si", 0.8333, 0.0, 0.1689], ["Si", 0.6667, 0.1667, 0.1689], ["Si", 0.8333, 0.5, 0.1689], ["Si", 0.0, 0.8333, 0.1689], ["Si", 0.0, 0.3333, 0.1689], ["C", 1.0, 0.5, 0.1829], ["C", 0.1667, 0.8333, 0.1829], ["C", 0.0, 0.0, 0.1829], ["C", 0.1667, 0.3333, 0.1829], ["C", 0.3333, 0.6667, 0.1829], ["C", 0.3333, 0.1667, 0.1829], ["C", 0.5, 0.5, 0.1829], ["C", 0.6667, 0.8333, 0.1829], ["C", 0.5, 1.0, 0.1829], ["C", 0.6667, 0.3333, 0.1829], ["C", 0.8333, 0.6667, 0.1829], ["C", 0.8333, 0.1667, 0.1829], ["Si", 1.0, 0.5, 0.2252], ["Si", 0.1667, 0.8333, 0.2252], ["Si", 0.0, 0.0, 0.2252], ["Si", 0.1667, 0.3333, 0.2252], ["Si", 0.3333, 0.6667, 0.2252], ["Si", 0.3333, 0.1667, 0.2252], ["Si", 0.5, 0.5, 0.2252], ["Si", 0.6667, 0.8333, 0.2252], ["Si", 0.5, 1.0, 0.2252], ["Si", 0.6667, 0.3333, 0.2252], ["Si", 0.8333, 0.6667, 0.2252], ["Si", 0.8333, 0.1667, 0.2252], ["C", 0.1667, 0.6667, 0.2393], ["C", 0.3333, 0.0, 0.2393], ["C", 0.1667, 0.1667, 0.2393], ["C", 0.3333, 0.5, 0.2393], ["C", 0.5, 0.8333, 0.2393], ["C", 0.5, 0.3333, 0.2393], ["C", 0.6667, 0.6667, 0.2393], ["C", 0.8333, 0.0, 0.2393], ["C", 0.6667, 0.1667, 0.2393], ["C", 0.8333, 0.5, 0.2393], ["C", 0.0, 0.8333, 0.2393], ["C", 0.0, 0.3333, 0.2393], ["H", 0.1667, 0.6667, 0.2632], ["H", 0.3333, 0.0, 0.2632], ["H", 0.1667, 0.1667, 0.2632], ["H", 0.3333, 0.5, 0.2632], ["H", 0.5, 0.8333, 0.2632], ["H", 0.5, 0.3333, 0.2632], ["H", 0.6667, 0.6667, 0.2632], ["H", 0.8333, 0.0, 0.2632], ["H", 0.6667, 0.1667, 0.2632], ["H", 0.8333, 0.5, 0.2632], ["H", 0.0, 0.8333, 0.2632], ["H", 0.0, 0.3333, 0.2632], ["Al", 0.3408, 0.5189, 0.6614], ["N", 0.9574, 0.024, 0.757], ["O", 0.754, 0.2194, 0.8532], ["O", 0.6566, 0.8692, 0.7525], ["Si", 0.4638, 0.0011, 0.6858], ["O", 0.6909, 0.4506, 0.8481], ["O", 0.3398, 0.2468, 0.8466], ["O", 0.8289, 0.1679, 0.9651], ["O", 0.4657, 0.6411, 0.9126], ["O", 0.6471, 0.0729, 0.9104], ["Si", 0.3313, 0.9979, 0.9501], ["Al", 0.8646, 0.871, 0.6737], ["N", 0.7973, 0.1717, 0.7417], ["N", 0.159, 0.4785, 0.9105], ["Al", 0.5233, 0.2973, 0.8475], ["O", 0.678, 0.7224, 0.6936], ["Al", 0.6316, 0.194, 0.7379], ["O", 0.196, 0.3389, 0.6486], ["Al", 0.6496, 0.6997, 0.7726], ["O", 0.4738, 0.9983, 0.9639], ["O", 0.6968, 0.5632, 0.7984], ["O", 0.2917, 0.9758, 0.8057], ["O", 0.706, 0.5224, 0.9065], ["Al", 0.9859, 0.8507, 0.7431], ["O", 0.0558, 0.7114, 0.7651], ["Al", 0.3608, 0.7128, 0.7937], ["N", 0.6637, 0.3928, 0.6499], ["O", 0.0133, 0.0193, 0.6504], ["O", 0.4727, 0.9781, 0.8555], ["O", 0.0114, 0.0191, 0.9622], ["Al", 0.6622, 0.5706, 0.6695], ["O", 0.3308, 0.5038, 0.6994], ["Al", 0.6115, 0.125, 0.8779], ["O", 0.8352, 0.3646, 0.6944], ["Si", 0.785, 0.5726, 0.875], ["Al", 0.0153, 0.4965, 0.6858], ["O", 0.4932, 0.896, 0.7945], ["O", 0.8056, 0.7078, 0.7482], ["N", 0.8894, 0.412, 0.8049], ["Al", 0.3727, 0.4366, 0.7721], ["O", 0.0754, 0.0478, 0.8185], ["N", 0.5127, 0.888, 0.7039], ["O", 0.1741, 0.9899, 0.7472], ["Al", 0.0333, 0.6178, 0.8028], ["O", 0.946, 0.5874, 0.8749], ["O", 0.4567, 0.6212, 0.7884], ["Al", 0.4728, 0.019, 0.8172], ["O", 0.9549, 0.1886, 0.9141], ["O", 0.3088, 0.7296, 0.754], ["N", 0.5745, 0.1729, 0.6985], ["Al", 0.1771, 0.1705, 0.6654], ["O", 0.1904, 0.8521, 0.9635], ["Al", 0.8527, 0.1956, 0.6918], ["O", 0.4965, 0.514, 0.9628], ["O", 0.4718, 0.0496, 0.754], ["Al", 0.0801, 0.1579, 0.9366], ["O", 0.8372, 0.6314, 0.9617], ["Si", 0.1938, 0.3658, 0.7125], ["Si", 0.1658, 0.4901, 0.9491], ["Al", 0.2369, 0.2236, 0.8149], ["O", 0.535, 0.5221, 0.7504], ["O", 0.206, 0.3547, 0.7482], ["O", 0.6695, 0.3327, 0.9628], ["O", 0.0306, 0.497, 0.9644], ["Al", 0.3214, 0.9031, 0.8813], ["O", 0.3268, 0.1399, 0.9636], ["Al", 0.9894, 0.4667, 0.8903], ["O", 0.829, 0.7006, 0.6503], ["O", 0.4986, 0.5217, 0.6482], ["N", 0.0408, 0.3703, 0.8558], ["O", 0.2928, 0.7384, 0.8897], ["Al", 0.8008, 0.1936, 0.9285], ["O", 0.3273, 0.6609, 0.6478], ["Al", 0.8818, 0.3515, 0.763], ["Si", 0.8892, 0.2845, 0.831], ["Si", 0.1353, 0.6522, 0.7421], ["O", 0.2087, 0.9611, 0.8645], ["O", 0.3254, 0.5384, 0.8611], ["O", 0.138, 0.8195, 0.6503], ["Si", 0.6752, 0.3368, 0.6833], ["O", 0.7777, 0.8332, 0.8024], ["O", 0.0057, 0.8558, 0.6994], ["Al", 0.135, 0.9226, 0.8288], ["O", 0.8523, 0.3786, 0.9176], ["Al", 0.302, 0.1408, 0.8853], ["O", 0.0477, 0.3477, 0.6972], ["O", 0.2262, 0.3826, 0.8109], ["Al", 0.4908, 0.8865, 0.747], ["N", 0.1995, 0.6245, 0.8162], ["O", 0.4992, 0.2071, 0.881], ["O", 0.4834, 0.9974, 0.6499], ["Al", 0.9136, 0.0168, 0.7986], ["O", 0.0155, 0.5131, 0.6483], ["N", 0.1974, 0.2049, 0.9035], ["Si", 0.1379, 0.8234, 0.6866], ["O", 0.6263, 0.7982, 0.9622], ["O", 0.3234, 0.0021, 0.914], ["Al", 0.1581, 0.1539, 0.7481], ["Al", 0.6904, 0.5169, 0.7403], ["O", 0.2975, 0.9553, 0.695], ["O", 0.9929, 0.7486, 0.819], ["Al", 0.3279, 0.0672, 0.7703], ["Al", 0.1018, 0.2926, 0.8895], ["O", 0.1807, 0.2046, 0.7049], ["Si", 0.3231, 0.6086, 0.8935], ["N", 0.3154, 0.2331, 0.7775], ["N", 0.1079, 0.6701, 0.7052], ["N", 0.7129, 0.3708, 0.7573], ["Si", 0.8094, 0.0165, 0.7391], ["O", 0.8436, 0.1879, 0.652], ["O", 0.8906, 0.1594, 0.8104], ["N", 0.6875, 0.8686, 0.6509], ["O", 0.5563, 0.2193, 0.8141], ["N", 0.3249, 0.6346, 0.9618], ["Al", 0.8055, 0.7082, 0.8229], ["Al", 0.7033, 0.3972, 0.7996], ["Si", 0.1999, 0.486, 0.8349], ["O", 0.7937, 0.7166, 0.861], ["O", 0.1555, 0.3333, 0.9626], ["O", 0.6687, 0.4721, 0.7017], ["N", 0.8179, 0.0009, 0.7005], ["Si", 0.4879, 0.6521, 0.9486], ["Al", 0.7687, 0.4753, 0.938], ["O", 0.0513, 0.4812, 0.7493], ["Si", 0.6418, 0.8602, 0.687], ["O", 0.3216, 0.1683, 0.6491]]}, "structure_after_r2scan": {"lattice_angstrom": [[9.228, 5.328, 0.0], [-9.228, 5.328, 0.0], [0.0, 0.0, 44.719]], "sites_fractional": [["Si", 0.0031, 0.5038, 0.6127], ["Si", 0.1635, 0.8325, 0.6135], ["Si", 0.0001, 0.004, 0.6114], ["Si", 0.1686, 0.335, 0.6106], ["Si", 0.3335, 0.6721, 0.6119], ["Si", 0.3348, 0.168, 0.6126], ["Si", 0.5022, 0.5037, 0.6102], ["Si", 0.6684, 0.8418, 0.6141], ["Si", 0.4982, 0.0016, 0.6137], ["Si", 0.6677, 0.344, 0.6139], ["Si", 0.8343, 0.6728, 0.6125], ["Si", 0.8341, 0.1712, 0.6156], ["C", 0.1674, 0.6704, 0.5984], ["C", 0.3315, 0.9998, 0.5995], ["C", 0.1675, 0.1682, 0.5982], ["C", 0.3342, 0.5033, 0.5981], ["C", 0.5009, 0.8375, 0.599], ["C", 0.4987, 0.335, 0.5982], ["C", 0.6678, 0.6712, 0.5986], ["C", 0.8354, 0.0058, 0.5991], ["C", 0.6666, 0.1711, 0.6011], ["C", 0.8369, 0.5059, 0.599], ["C", 0.0005, 0.8371, 0.599], ["C", 0.001, 0.3351, 0.5994], ["Si", 0.1668, 0.6681, 0.5565], ["Si", 0.3328, 0.9996, 0.5569], ["Si", 0.1664, 0.1667, 0.5561], ["Si", 0.3333, 0.5007, 0.556], ["Si", 0.5004, 0.8346, 0.5568], ["Si", 0.4997, 0.3334, 0.5563], ["Si", 0.6672, 0.668, 0.5565], ["Si", 0.8336, 0.0016, 0.5569], ["Si", 0.667, 0.1679, 0.5577], ["Si", 0.834, 0.5016, 0.5568], ["Si", 0.9999, 0.8339, 0.5565], ["Si", 0.9995, 0.3332, 0.5568], ["C", 0.1667, 0.5, 0.5425], ["C", 0.3333, 0.8333, 0.5425], ["C", 0.1667, 1.0, 0.5425], ["C", 0.3333, 0.3333, 0.5425], ["C", 0.5, 0.6667, 0.5425], ["C", 0.5, 0.1667, 0.5425], ["C", 0.6667, 0.5, 0.5425], ["C", 0.8333, 0.8333, 0.5425], ["C", 0.6667, 1.0, 0.5425], ["C", 0.8333, 0.3333, 0.5425], ["C", 0.0, 0.6667, 0.5425], ["C", 0.0, 0.1667, 0.5425], ["Si", 0.1667, 0.5, 0.5002], ["Si", 0.3333, 0.8333, 0.5002], ["Si", 0.1667, 1.0, 0.5002], ["Si", 0.3333, 0.3333, 0.5002], ["Si", 0.5, 0.6667, 0.5002], ["Si", 0.5, 0.1667, 0.5002], ["Si", 0.6667, 0.5, 0.5002], ["Si", 0.8333, 0.8333, 0.5002], ["Si", 0.6667, 1.0, 0.5002], ["Si", 0.8333, 0.3333, 0.5002], ["Si", 0.0, 0.6667, 0.5002], ["Si", 0.0, 0.1667, 0.5002], ["C", 0.1667, 0.6667, 0.4861], ["C", 0.3333, 0.0, 0.4861], ["C", 0.1667, 0.1667, 0.4861], ["C", 0.3333, 0.5, 0.4861], ["C", 0.5, 0.8333, 0.4861], ["C", 0.5, 0.3333, 0.4861], ["C", 0.6667, 0.6667, 0.4861], ["C", 0.8333, 0.0, 0.4861], ["C", 0.6667, 0.1667, 0.4861], ["C", 0.8333, 0.5, 0.4861], ["C", 0.0, 0.8333, 0.4861], ["C", 0.0, 0.3333, 0.4861], ["Si", 0.1667, 0.6667, 0.4439], ["Si", 0.3333, 0.0, 0.4439], ["Si", 0.1667, 0.1667, 0.4439], ["Si", 0.3333, 0.5, 0.4439], ["Si", 0.5, 0.8333, 0.4439], ["Si", 0.5, 0.3333, 0.4439], ["Si", 0.6667, 0.6667, 0.4439], ["Si", 0.8333, 0.0, 0.4439], ["Si", 0.6667, 0.1667, 0.4439], ["Si", 0.8333, 0.5, 0.4439], ["Si", 0.0, 0.8333, 0.4439], ["Si", 0.0, 0.3333, 0.4439], ["C", 1.0, 0.5, 0.4299], ["C", 0.1667, 0.8333, 0.4299], ["C", 0.0, 0.0, 0.4299], ["C", 0.1667, 0.3333, 0.4299], ["C", 0.3333, 0.6667, 0.4299], ["C", 0.3333, 0.1667, 0.4299], ["C", 0.5, 0.5, 0.4299], ["C", 0.6667, 0.8333, 0.4299], ["C", 0.5, 1.0, 0.4299], ["C", 0.6667, 0.3333, 0.4299], ["C", 0.8333, 0.6667, 0.4299], ["C", 0.8333, 0.1667, 0.4299], ["Si", 1.0, 0.5, 0.3876], ["Si", 0.1667, 0.8333, 0.3876], ["Si", 0.0, 0.0, 0.3876], ["Si", 0.1667, 0.3333, 0.3876], ["Si", 0.3333, 0.6667, 0.3876], ["Si", 0.3333, 0.1667, 0.3876], ["Si", 0.5, 0.5, 0.3876], ["Si", 0.6667, 0.8333, 0.3876], ["Si", 0.5, 1.0, 0.3876], ["Si", 0.6667, 0.3333, 0.3876], ["Si", 0.8333, 0.6667, 0.3876], ["Si", 0.8333, 0.1667, 0.3876], ["C", 0.1667, 0.6667, 0.3735], ["C", 0.3333, 0.0, 0.3735], ["C", 0.1667, 0.1667, 0.3735], ["C", 0.3333, 0.5, 0.3735], ["C", 0.5, 0.8333, 0.3735], ["C", 0.5, 0.3333, 0.3735], ["C", 0.6667, 0.6667, 0.3735], ["C", 0.8333, 0.0, 0.3735], ["C", 0.6667, 0.1667, 0.3735], ["C", 0.8333, 0.5, 0.3735], ["C", 0.0, 0.8333, 0.3735], ["C", 0.0, 0.3333, 0.3735], ["H", 0.1667, 0.6667, 0.3496], ["H", 0.3333, 0.0, 0.3496], ["H", 0.1667, 0.1667, 0.3496], ["H", 0.3333, 0.5, 0.3496], ["H", 0.5, 0.8333, 0.3496], ["H", 0.5, 0.3333, 0.3496], ["H", 0.6667, 0.6667, 0.3496], ["H", 0.8333, 0.0, 0.3496], ["H", 0.6667, 0.1667, 0.3496], ["H", 0.8333, 0.5, 0.3496], ["H", 0.0, 0.8333, 0.3496], ["H", 0.0, 0.3333, 0.3496], ["Si", 0.0021, 0.4946, 0.0013], ["Si", 0.1669, 0.8312, 0.0004], ["Si", 0.9984, 0.9963, 0.9984], ["Si", 0.164, 0.3266, 0.0019], ["Si", 0.3305, 0.6606, 0.0009], ["Si", 0.3327, 0.1605, 0.0006], ["Si", 0.4999, 0.4965, 0.0002], ["Si", 0.6619, 0.8251, 0.9992], ["Si", 0.497, 0.9966, 0.0009], ["Si", 0.6664, 0.3283, 0.9992], ["Si", 0.834, 0.656, 0.9976], ["Si", 0.8293, 0.1612, 0.0007], ["C", 0.1661, 0.6642, 0.0142], ["C", 0.3317, 0.9961, 0.0156], ["C", 0.166, 0.1618, 0.0137], ["C", 0.3316, 0.4942, 0.0147], ["C", 0.4979, 0.8291, 0.0136], ["C", 0.499, 0.3296, 0.013], ["C", 0.6686, 0.6622, 0.0132], ["C", 0.83, 0.993, 0.0128], ["C", 0.6637, 0.1622, 0.0143], ["C", 0.8345, 0.4934, 0.0139], ["C", 0.9975, 0.8284, 0.0122], ["C", 0.9987, 0.3275, 0.0149], ["Si", 0.1667, 0.6669, 0.0564], ["Si", 0.333, 0.9996, 0.0569], ["Si", 0.1666, 0.1661, 0.0562], ["Si", 0.3331, 0.4989, 0.0566], ["Si", 0.4996, 0.8329, 0.0561], ["Si", 0.4999, 0.333, 0.0559], ["Si", 0.6677, 0.6663, 0.0557], ["Si", 0.8322, 0.998, 0.0556], ["Si", 0.6658, 0.1661, 0.0562], ["Si", 0.8335, 0.499, 0.056], ["Si", 0.999, 0.8324, 0.0553], ["Si", 0.9995, 0.3325, 0.0567], ["C", 0.1667, 0.5, 0.0703], ["C", 0.3333, 0.8333, 0.0703], ["C", 0.1667, 1.0, 0.0703], ["C", 0.3333, 0.3333, 0.0703], ["C", 0.5, 0.6667, 0.0703], ["C", 0.5, 0.1667, 0.0703], ["C", 0.6667, 0.5, 0.0703], ["C", 0.8333, 0.8333, 0.0703], ["C", 0.6667, 1.0, 0.0703], ["C", 0.8333, 0.3333, 0.0703], ["C", 0.0, 0.6667, 0.0703], ["C", 0.0, 0.1667, 0.0703], ["Si", 0.1667, 0.5, 0.1126], ["Si", 0.3333, 0.8333, 0.1126], ["Si", 0.1667, 1.0, 0.1126], ["Si", 0.3333, 0.3333, 0.1126], ["Si", 0.5, 0.6667, 0.1126], ["Si", 0.5, 0.1667, 0.1126], ["Si", 0.6667, 0.5, 0.1126], ["Si", 0.8333, 0.8333, 0.1126], ["Si", 0.6667, 1.0, 0.1126], ["Si", 0.8333, 0.3333, 0.1126], ["Si", 0.0, 0.6667, 0.1126], ["Si", 0.0, 0.1667, 0.1126], ["C", 0.1667, 0.6667, 0.1267], ["C", 0.3333, 0.0, 0.1267], ["C", 0.1667, 0.1667, 0.1267], ["C", 0.3333, 0.5, 0.1267], ["C", 0.5, 0.8333, 0.1267], ["C", 0.5, 0.3333, 0.1267], ["C", 0.6667, 0.6667, 0.1267], ["C", 0.8333, 0.0, 0.1267], ["C", 0.6667, 0.1667, 0.1267], ["C", 0.8333, 0.5, 0.1267], ["C", 0.0, 0.8333, 0.1267], ["C", 0.0, 0.3333, 0.1267], ["Si", 0.1667, 0.6667, 0.1689], ["Si", 0.3333, 0.0, 0.1689], ["Si", 0.1667, 0.1667, 0.1689], ["Si", 0.3333, 0.5, 0.1689], ["Si", 0.5, 0.8333, 0.1689], ["Si", 0.5, 0.3333, 0.1689], ["Si", 0.6667, 0.6667, 0.1689], ["Si", 0.8333, 0.0, 0.1689], ["Si", 0.6667, 0.1667, 0.1689], ["Si", 0.8333, 0.5, 0.1689], ["Si", 0.0, 0.8333, 0.1689], ["Si", 0.0, 0.3333, 0.1689], ["C", 1.0, 0.5, 0.1829], ["C", 0.1667, 0.8333, 0.1829], ["C", 0.0, 0.0, 0.1829], ["C", 0.1667, 0.3333, 0.1829], ["C", 0.3333, 0.6667, 0.1829], ["C", 0.3333, 0.1667, 0.1829], ["C", 0.5, 0.5, 0.1829], ["C", 0.6667, 0.8333, 0.1829], ["C", 0.5, 1.0, 0.1829], ["C", 0.6667, 0.3333, 0.1829], ["C", 0.8333, 0.6667, 0.1829], ["C", 0.8333, 0.1667, 0.1829], ["Si", 1.0, 0.5, 0.2252], ["Si", 0.1667, 0.8333, 0.2252], ["Si", 0.0, 0.0, 0.2252], ["Si", 0.1667, 0.3333, 0.2252], ["Si", 0.3333, 0.6667, 0.2252], ["Si", 0.3333, 0.1667, 0.2252], ["Si", 0.5, 0.5, 0.2252], ["Si", 0.6667, 0.8333, 0.2252], ["Si", 0.5, 1.0, 0.2252], ["Si", 0.6667, 0.3333, 0.2252], ["Si", 0.8333, 0.6667, 0.2252], ["Si", 0.8333, 0.1667, 0.2252], ["C", 0.1667, 0.6667, 0.2393], ["C", 0.3333, 0.0, 0.2393], ["C", 0.1667, 0.1667, 0.2393], ["C", 0.3333, 0.5, 0.2393], ["C", 0.5, 0.8333, 0.2393], ["C", 0.5, 0.3333, 0.2393], ["C", 0.6667, 0.6667, 0.2393], ["C", 0.8333, 0.0, 0.2393], ["C", 0.6667, 0.1667, 0.2393], ["C", 0.8333, 0.5, 0.2393], ["C", 0.0, 0.8333, 0.2393], ["C", 0.0, 0.3333, 0.2393], ["H", 0.1667, 0.6667, 0.2632], ["H", 0.3333, 0.0, 0.2632], ["H", 0.1667, 0.1667, 0.2632], ["H", 0.3333, 0.5, 0.2632], ["H", 0.5, 0.8333, 0.2632], ["H", 0.5, 0.3333, 0.2632], ["H", 0.6667, 0.6667, 0.2632], ["H", 0.8333, 0.0, 0.2632], ["H", 0.6667, 0.1667, 0.2632], ["H", 0.8333, 0.5, 0.2632], ["H", 0.0, 0.8333, 0.2632], ["H", 0.0, 0.3333, 0.2632], ["Al", 0.3415, 0.5137, 0.6613], ["N", 0.9589, 0.0168, 0.757], ["O", 0.7567, 0.214, 0.8533], ["O", 0.6587, 0.8629, 0.7524], ["Si", 0.4652, 0.9962, 0.6857], ["O", 0.6933, 0.4448, 0.8483], ["O", 0.3421, 0.2407, 0.8467], ["O", 0.83, 0.1656, 0.9654], ["O", 0.4677, 0.6374, 0.913], ["O", 0.6511, 0.0693, 0.9105], ["Si", 0.3324, 0.995, 0.9505], ["Al", 0.8654, 0.8648, 0.6733], ["N", 0.7998, 0.166, 0.7415], ["N", 0.1613, 0.4741, 0.9108], ["Al", 0.5256, 0.2919, 0.8477], ["O", 0.6787, 0.717, 0.6935], ["Al", 0.6343, 0.1887, 0.7377], ["O", 0.197, 0.3338, 0.6485], ["Al", 0.6514, 0.6928, 0.7725], ["O", 0.4745, 0.9957, 0.9643], ["O", 0.6981, 0.5561, 0.7983], ["O", 0.2945, 0.9689, 0.8058], ["O", 0.709, 0.5192, 0.9066], ["Al", 0.9878, 0.8438, 0.7429], ["O", 0.0592, 0.7056, 0.765], ["Al", 0.3632, 0.7064, 0.7935], ["N", 0.6651, 0.3888, 0.6499], ["O", 0.0132, 0.0134, 0.6501], ["O", 0.4754, 0.9733, 0.8559], ["O", 0.0103, 0.0156, 0.9625], ["Al", 0.6628, 0.565, 0.6694], ["O", 0.3317, 0.4964, 0.6993], ["Al", 0.6148, 0.1204, 0.8781], ["O", 0.836, 0.3585, 0.6944], ["Si", 0.7876, 0.5678, 0.8751], ["Al", 0.0161, 0.4894, 0.6856], ["O", 0.4952, 0.8898, 0.7945], ["O", 0.8079, 0.7016, 0.7483], ["N", 0.8922, 0.4058, 0.8049], ["Al", 0.3748, 0.4291, 0.7719], ["O", 0.0785, 0.0412, 0.8182], ["N", 0.5152, 0.8842, 0.7039], ["O", 0.1757, 0.9826, 0.7475], ["Al", 0.0363, 0.6117, 0.8027], ["O", 0.9487, 0.5825, 0.8749], ["O", 0.4584, 0.6138, 0.7884], ["Al", 0.4757, 0.0126, 0.8174], ["O", 0.9579, 0.1876, 0.9145], ["O", 0.311, 0.7232, 0.7537], ["N", 0.5752, 0.1682, 0.6984], ["Al", 0.1765, 0.1644, 0.665], ["O", 0.1912, 0.8496, 0.9637], ["Al", 0.8538, 0.1898, 0.6913], ["O", 0.498, 0.5122, 0.9633], ["O", 0.4746, 0.0441, 0.7539], ["Al", 0.0813, 0.1538, 0.937], ["O", 0.8374, 0.6289, 0.962], ["Si", 0.1948, 0.3585, 0.7125], ["Si", 0.1676, 0.4872, 0.9494], ["Al", 0.2397, 0.2175, 0.8149], ["O", 0.5372, 0.5147, 0.7505], ["O", 0.2078, 0.3472, 0.7481], ["O", 0.6693, 0.3309, 0.9631], ["O", 0.0327, 0.495, 0.9645], ["Al", 0.3242, 0.8991, 0.8817], ["O", 0.3281, 0.1374, 0.9637], ["Al", 0.9915, 0.4627, 0.8907], ["O", 0.8284, 0.6948, 0.6501], ["O", 0.4991, 0.5165, 0.6483], ["N", 0.0429, 0.366, 0.8561], ["O", 0.295, 0.7341, 0.89], ["Al", 0.8032, 0.1911, 0.929], ["O", 0.3295, 0.6568, 0.6482], ["Al", 0.8843, 0.3454, 0.763], ["Si", 0.892, 0.2791, 0.831], ["Si", 0.1378, 0.6463, 0.7418], ["O", 0.2121, 0.9569, 0.8645], ["O", 0.3278, 0.5341, 0.8615], ["O", 0.139, 0.8154, 0.6501], ["Si", 0.6765, 0.3318, 0.6831], ["O", 0.7793, 0.8261, 0.8024], ["O", 0.007, 0.8498, 0.6992], ["Al", 0.1377, 0.9163, 0.8288], ["O", 0.854, 0.376, 0.9179], ["Al", 0.3042, 0.1365, 0.8857], ["O", 0.0485, 0.3411, 0.6974], ["O", 0.2295, 0.3771, 0.8114], ["Al", 0.4933, 0.8807, 0.7469], ["N", 0.2023, 0.6185, 0.8163], ["O", 0.5016, 0.2016, 0.8812], ["O", 0.4838, 0.993, 0.6499], ["Al", 0.9154, 0.0097, 0.7987], ["O", 0.015, 0.5077, 0.6483], ["N", 0.2003, 0.2013, 0.904], ["Si", 0.1394, 0.8181, 0.6863], ["O", 0.6267, 0.7963, 0.9625], ["O", 0.3251, 0.9977, 0.9144], ["Al", 0.1598, 0.1465, 0.7481], ["Al", 0.693, 0.5109, 0.7403], ["O", 0.2987, 0.9495, 0.6951], ["O", 0.9955, 0.7421, 0.8191], ["Al", 0.3304, 0.0603, 0.7704], ["Al", 0.1047, 0.2877, 0.8897], ["O", 0.1806, 0.1971, 0.7047], ["Si", 0.3252, 0.6043, 0.8939], ["N", 0.3173, 0.2258, 0.7774], ["N", 0.1097, 0.6642, 0.7049], ["N", 0.7157, 0.3647, 0.7574], ["Si", 0.8115, 0.0104, 0.739], ["O", 0.8437, 0.1833, 0.6518], ["O", 0.8934, 0.1531, 0.8107], ["N", 0.6892, 0.8645, 0.6508], ["O", 0.5594, 0.2131, 0.8144], ["N", 0.3263, 0.6318, 0.962], ["Al", 0.8074, 0.7009, 0.8228], ["Al", 0.7059, 0.3909, 0.7997], ["Si", 0.2024, 0.4807, 0.8352], ["O", 0.7959, 0.7107, 0.8608], ["O", 0.1558, 0.33, 0.9629], ["O", 0.6706, 0.4671, 0.7016], ["N", 0.8197, 0.9952, 0.7004], ["Si", 0.4893, 0.6497, 0.949], ["Al", 0.7702, 0.4731, 0.9385], ["O", 0.0534, 0.4754, 0.7491], ["Si", 0.6432, 0.855, 0.6868], ["O", 0.3215, 0.1637, 0.649]]}, "definitions": "The barrier for holes is the channel's valence edge less the insulator's, and that for electrons is the insulator's conduction edge less the channel's. By our own rule, the glass's valence edge passes over one filled level for every 20 anions, which in oxides usually puts it 0.2 to 0.7 eV under the highest, and with nitrogen can put it further. Its conduction edge passes over up to as many empty levels that are spread over fewer than ten atoms.", "run_times": ["r²SCAN and HSE06 on the channel's crystal (8 atoms): 8 s on 16 vCPUs (Intel Xeon).", "melt, quench and vibrations of the glass with PET-MAD, 6 runs (125 atoms): 2,406 to 3,298 s each on 4 vCPUs (AMD EPYC).", "r²SCAN relaxation of the glass in the DFT code, 6 runs (125 atoms): 117 to 375 s each on 16 vCPUs (AMD EPYC, Intel Xeon).", "levels of the glass in the DFT code, once with HSE06 and twice with dielectric-dependent PBE0, 6 runs (125 atoms): 243 to 320 s each on 16 vCPUs (AMD EPYC, Intel Xeon).", "melt and quench of the insulator on the channel with PET-MAD, 10 runs (294 atoms): 1,476 to 3,070 s each on 16 vCPUs (AMD EPYC).", "r²SCAN relaxation of the stack in the DFT code, 10 runs (390 atoms): 144 to 233 s each on 16 vCPUs (AMD EPYC, Intel Xeon)."]}